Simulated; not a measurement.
{"material": "GaN/AlN on Al₀.₉₃₇₅Ga₀.₀₆₂₅N(0001)", "family": "junctions of wurtzite nitrides and oxides", "design": {"substrate": "Al0.9375Ga0.0625N", "face": "0001", "first": "GaN", "second": "AlN"}, "junction": "GaN/AlN on Al₀.₉₃₇₅Ga₀.₀₆₂₅N(0001)", "substrate": "Al0.9375Ga0.0625N", "face": "0001", "method": "VASP. Each layer is strained to the substrate's lattice and relaxed in r²SCAN+rVV10. Its band edges are HSE06's, plus the shift that spin–orbit coupling gives the valence edge in r²SCAN. A superlattice of the two, relaxed in r²SCAN, lines them up. An alloy's conduction edge is the centre of its lowest unfolded valley.", "check_against_measurements": {"summary": "Against ten measured wurtzite junctions, all with GaN or ZnO as one side, changes in the barrier for holes were worse than predicting none. That comes from ScAlN on GaN, which missed a second-hand value (Jin et al., 2020, as quoted by Lonergan et al., 2026) by 0.79 eV. Our DFT code gives the same barrier within 0.01, and the cause is unchecked. Scandium was left out of these rules after that was seen. The other nine missed by 0.07 on average, where their measured barriers average only 0.11 and none is over 0.25, so they miss the bar too. Of four barriers for electrons, two came out at about half the measured value, and one at over twice it. Larger barriers are unchecked, and the gaps weren't scored.", "properties": {"barrier for electrons": {"bar": "missed, with only four measured junctions against the six needed, which were 0.18 eV off on barriers that average 0.33", "least_change_taken_as_resolved": "0.35 eV"}, "barrier for holes": {"bar": "missed, with an error in a change of 0.25 eV, or 0.09 without one junction with scandium, where predicting no change has 0.17 and the bar is half of that", "least_change_taken_as_resolved": "0.35 eV"}}, "failed": {"barrier for holes, counting one junction with scandium, which was then left out of the family": "an error in a change of 0.25 eV, against a bar of 0.09 and 0.17 for predicting no change"}}, "limits": "The atoms are at rest and the interfaces abrupt. Each layer is taken as coherent and uniform, whether or not it could be grown so. This method's gaps are mostly too small, by up to about 0.3 eV in cubic III–V compounds, 0.5 in cubic II–VI ones and 0.9 in ZnO, so it can close a narrow gap that is really open. On this polar face the layers' polarisation gives them fields. The barriers are the steps at the interfaces, without those.", "definition": "A barrier is the step in energy that a carrier meets in passing from the first layer into the second, as the mean of the superlattice's two interfaces. For electrons it is the second layer's conduction edge less the first's, and for holes the first layer's valence edge less the second's.", "barriers_eV": {"HSE06": {"electrons": 1.413, "holes": 0.866}, "HSE06 with spin–orbit coupling": {"electrons": 1.413, "holes": 0.867}}, "alignment_as_calculated": "of type I, with both carriers in the first layer", "fields_along_0001_in_the_superlattices_layers_MV_per_cm": [-5.2, 6.0], "first_layer": {"material": "GaN", "cell": "four atoms", "unstrained_a_by_Vegards_law_A": 3.182, "mean_strain_in_plane_percent": -2.36, "strain_along_growth_axis_percent": 1.15, "mean_tensile_stress_in_plane_GPa": -11.5, "mean_bond_lengths_A": {"Ga–N": 1.924}, "band_gap_eV": {"HSE06": 3.323, "HSE06 with spin–orbit coupling": 3.322}, "HSE06_valleys_above_conduction_edge_eV": {"Γ": [0.0], "U": [1.99, 1.99, 1.99], "K": [2.64], "M": [3.35, 3.34, 3.35]}, "r2SCAN_splitting_of_top_two_valence_bands_eV": 0.005, "structure_before_relaxing": {"cell_A": [[3.107, 0.0, 0.0], [-1.554, 2.691, 0.0], [0.0, 0.0, 5.256]], "symbols": ["Ga", "N", "Ga", "N"], "positions_A": [[0.0, 1.794, 1.314], [0.0, 1.794, 3.285], [1.554, 0.897, 3.942], [1.554, 0.897, 0.657]]}, "structure_after_relaxing": {"cell_A": [[3.107, 0.0, 0.0], [-1.554, 2.691, 0.0], [0.0, 0.0, 5.241]], "symbols": ["Ga", "N", "Ga", "N"], "positions_A": [[0.0, 1.794, 1.322], [-0.0, 1.794, 3.264], [1.553, 0.897, 3.943], [1.554, 0.897, 0.643]]}}, "second_layer": {"material": "AlN", "cell": "four atoms", "unstrained_a_by_Vegards_law_A": 3.102, "mean_strain_in_plane_percent": 0.16, "strain_along_growth_axis_percent": -0.09, "mean_tensile_stress_in_plane_GPa": 0.8, "mean_bond_lengths_A": {"Al–N": 1.89}, "band_gap_eV": {"HSE06": 5.602, "HSE06 with spin–orbit coupling": 5.602}, "HSE06_valleys_above_conduction_edge_eV": {"Γ": [-0.0], "U": [0.69, 0.69, 0.69], "K": [0.75], "M": [1.57, 1.57, 1.57]}, "r2SCAN_splitting_of_top_two_valence_bands_eV": 0.244, "structure_before_relaxing": {"cell_A": [[3.107, 0.0, 0.0], [-1.554, 2.691, 0.0], [0.0, 0.0, 4.965]], "symbols": ["Al", "N", "Al", "N"], "positions_A": [[0.0, 1.794, 1.241], [0.0, 1.794, 3.103], [1.554, 0.897, 3.724], [1.554, 0.897, 0.621]]}, "structure_after_relaxing": {"cell_A": [[3.107, 0.0, 0.0], [-1.554, 2.691, 0.0], [0.0, 0.0, 4.965]], "symbols": ["Al", "N", "Al", "N"], "positions_A": [[0.0, 1.794, 1.224], [-0.0, 1.794, 3.121], [1.554, 0.897, 3.706], [1.554, 0.897, 0.638]]}}, "superlattice_before_relaxing": {"cell_A": [[3.107, 0.0, 0.0], [-1.554, 2.691, 0.0], [0.0, 0.0, 30.619]], "symbols": ["Ga", "N", "Ga", "N", "Ga", "N", "Ga", "N", "Ga", "N", "Ga", "N", "Al", "N", "Al", "N", "Al", "N", "Al", "N", "Al", "N", "Al", "N"], "positions_A": [[0.0, 1.794, 1.322], [-0.0, 1.794, 3.264], [1.553, 0.897, 3.943], [1.554, 0.897, 0.643], [0.0, 1.794, 6.563], [-0.0, 1.794, 8.504], [1.553, 0.897, 9.183], [1.554, 0.897, 5.884], [0.0, 1.794, 11.804], [-0.0, 1.794, 13.745], [1.553, 0.897, 14.424], [1.554, 0.897, 11.125], [-0.0, 1.794, 16.946], [-0.0, 1.794, 18.844], [1.554, 0.897, 19.429], [1.554, 0.897, 16.361], [-0.0, 1.794, 21.912], [-0.0, 1.794, 23.809], [1.554, 0.897, 24.394], [1.554, 0.897, 21.326], [-0.0, 1.794, 26.877], [-0.0, 1.794, 28.774], [1.554, 0.897, 29.36], [1.554, 0.897, 26.292]]}, "superlattice_after_relaxing": {"cell_A": [[3.107, 0.0, 0.0], [-1.554, 2.691, 0.0], [0.0, 0.0, 30.619]], "symbols": ["Ga", "N", "Ga", "N", "Ga", "N", "Ga", "N", "Ga", "N", "Ga", "N", "Al", "N", "Al", "N", "Al", "N", "Al", "N", "Al", "N", "Al", "N"], "positions_A": [[0.0, 1.794, 1.315], [-0.0, 1.794, 3.265], [1.553, 0.897, 3.931], [1.554, 0.897, 0.638], [-0.0, 1.794, 6.548], [-0.0, 1.794, 8.5], [1.553, 0.897, 9.167], [1.553, 0.897, 5.882], [-0.0, 1.794, 11.789], [-0.0, 1.794, 13.741], [1.553, 0.897, 14.412], [1.553, 0.897, 11.12], [-0.0, 1.794, 16.957], [0.0, 1.794, 18.843], [1.554, 0.897, 19.441], [1.554, 0.897, 16.371], [0.0, 1.794, 21.924], [0.0, 1.794, 23.811], [1.554, 0.897, 24.408], [1.554, 0.897, 21.327], [0.0, 1.794, 26.892], [0.0, 1.794, 28.778], [1.554, 0.897, 29.372], [1.554, 0.897, 26.294]]}, "run_times": ["r²SCAN+rVV10 relaxation of a strained layer in VASP, 2 runs (4 atoms): 84 to 118 s each on 16 vCPUs (AMD EPYC, Intel Xeon).", "r²SCAN and HSE06 levels of a strained layer in VASP, 2 runs (4 atoms): 85 to 375 s each on 16 vCPUs (AMD EPYC).", "r²SCAN levels of a strained layer, without and with spin–orbit coupling, in VASP, 2 runs (4 atoms): 36 to 54 s each on 16 vCPUs (AMD EPYC).", "r²SCAN relaxation of the superlattice in VASP (24 atoms): 466 s on 16 vCPUs (AMD EPYC)."]}